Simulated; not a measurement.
{"formula": "V2FeRh3", "space_group": "Cmmm", "property": "relaxed structure and formation energy", "method": {"name": "r²SCAN", "program": "dft", "known_error": "On magnetic metals in our tests, it missed measured formation enthalpies by 0.08 eV per atom and volumes by 2% on average. Its competing phases and elements may have used any of our builds. Put on one zero, their energies agreed within 0.13 meV per atom in nine of ten, but about one magnetic run in fifty ended in another state."}, "notes": ["A learned potential took the relaxation's first steps, and DFT finished it. No distortion of lower symmetry was looked for, except any that an order of spins or orbitals brings, so the crystal may be unstable against one.", "The hull is built from a list of measured and predicted phases of these elements, in the same method. Most of those were relaxed by a learned potential and then loosely by DFT, which in a few left the potential's cell as it was.", "In our tests the cohesive energies of 22 transition metals missed by 0.4 eV per atom on average, and a compound carries its elements' errors in proportion.", "The states at the Fermi level are averaged over about 0.1 eV.", "A label such as Rh1 counts that element's sites, in the structure's order.", "The formation energy is relative to bcc V, ferromagnetic bcc Fe and fcc Rh.", "Our list of phases has no other structure of this formula, so none was compared.", "r²SCAN puts the magnetic metals Cr, Fe and Co too low in energy beside many of their compounds, so one that has been made can seem unstable, most of all where that element is among its competing phases. In our tests, the formation energies of CoSb, Co₂P, Zr₂Co, HfCo₂, FeGe, FeSi and Cr₃Si lay about 0.1 to 0.2 eV per atom above measured ones, but those of Pt's alloys with Cr or Fe (CrPt₃, FePt, FePt₃ and Fe₃Pt) lay about as far below.", "r²SCAN can give a metal moments that are too large, or that the real one lacks, and can choose the wrong order."], "values": {"formation_energy_eV_per_atom": -0.385, "energy_above_hull_meV_per_atom": 0, "cohesive_energy_eV_per_atom": 5.44, "band_gap_eV": 0.0, "states_at_fermi_level_per_eV_per_atom": 0.6, "unenhanced_sommerfeld_coefficient_mJ_per_K2_per_mol_of_atoms": 1.4, "density_g_per_cm3": 9.67, "volume_Å3_per_atom": 13.35, "magnetic_order": "ferrimagnetic", "kind_of_order_is_decided_in_this_method": true, "net_moment_μB_per_formula_unit": 0.59, "dimensions_of_bonding": 3, "is_polar": false, "nearest_neighbours_Å": {"V–Rh": 2.6, "Fe–Rh": 2.63}, "neighbours": {"V": "8 Rh (2 at 2.60, 4 at 2.63 and 2 at 2.68 Å), 2 Fe at 2.69 Å and 2 V at 2.80 Å [cuboctahedron]", "Fe": "8 Rh (4 at 2.63 and 4 at 2.64 Å) and 4 V at 2.69 Å [cuboctahedron]", "Rh1": "4 V at 2.60 Å, 4 Fe at 2.63 Å and 4 Rh at 2.73 Å [cuboctahedron]", "Rh2": "6 V (4 at 2.63 and 2 at 2.68 Å), 2 Fe at 2.64 Å and 4 Rh at 2.73 Å [cuboctahedron]"}, "shortest_distances_of_other_pairs_Å": {"Fe–Fe": 3.59}, "lowest_mixture_of_other_formulas": [{"formula": "VRh", "space_group": "Cmmm", "share_of_atoms": 0.6, "formation_energy_eV_per_atom": -0.442, "structure_is_from": "the Materials Project"}, {"formula": "Fe5Rh3", "space_group": "Cmmm", "share_of_atoms": 0.267, "formation_energy_eV_per_atom": -0.212, "structure_is_from": "Alexandria"}, {"formula": "VRh3", "space_group": "P6_3/mmc", "share_of_atoms": 0.133, "formation_energy_eV_per_atom": -0.424, "structure_is_from": "the Materials Project"}], "energy_above_that_mixture_meV_per_atom": -7}, "structure": {"cell": {"a": 3.846, "b": 11.604, "c": 3.59}, "sites": [["V", "4i", 0, 0.3378, 0], ["Fe", "2a", 0, 0, 0], ["Rh", "2c", 0.5, 0, 0.5], ["Rh", "4j", 0, 0.1667, 0.5]], "relaxed_in": "r²SCAN", "before_relaxation": {"source": "a calculated one from the Alexandria database", "space_group": "Cmmm", "cell": {"a": 3.83, "b": 11.594, "c": 3.632}, "sites": [["V", "4i", 0, 0.3405, 0], ["Fe", "2a", 0, 0, 0], ["Rh", "2c", 0.5, 0, 0.5], ["Rh", "4j", 0, 0.1663, 0.5]]}}, "notes_on_the_results": {"notes": ["The VRh₃ in the mixture lies 9 meV per atom below a measured form, which is in space group Pm-3m (COD 1523066)."]}, "run_times": {"relaxation_and_ground_state": ["The learned potential PET-OMat, first guess at the structure, which DFT may not use (6 atoms): 11 s on 4 vCPUs (AMD EPYC).", "r²SCAN single point (6 atoms, 120 k-points, spin-polarised): 1.8 min on 4 vCPUs (AMD EPYC).", "r²SCAN relaxation, 3 runs (spin-polarised): from 12 s (6 atoms, 480 k-points, 6 steps) to 43 s (12 atoms, 600 k-points, 4 steps) on 16 vCPUs (AMD EPYC), summing to 89 s.", "r²SCAN single point, 7 runs (6 atoms): from 9 s (576 k-points, light settings) to 27 s (576 k-points, spin-polarised, light settings) on 4 vCPUs (AMD EPYC), summing to 1.9 min.", "r²SCAN single point, 11 runs (12 atoms, spin-polarised): from 8 s (288 k-points, light settings) to 38 s (600 k-points) on 16 vCPUs (AMD EPYC), summing to 2.6 min.", "r²SCAN single point with band energies (6 atoms, 1,080 k-points, bands at 415 k-points, spin-polarised): 15 s on 16 vCPUs (AMD EPYC).", "Together these used 86 vCPU-minutes."]}}